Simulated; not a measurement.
{"material": "amorphous Ge₂₅S₇₅", "nominal_atomic_percent": {"Ge": 25.0, "S": 75.0}, "how_its_cells_were_made": "A learned potential (a NEP) cooled 6 melts of about 100 atoms (starting temperature 1200 K) at 0.7 K/ps, under 0.3 GPa, and another, PET-MAD, annealed them. VASP, in r²SCAN+rVV10 without spin, then relaxed each glass's atoms and volume at 0 K. The melts were cooled under a load, which was chosen to bring six trial glasses near their measured densities. So fast a quench leaves more disorder than a real glass has, and the composition may really crystallise or unmix.", "cell": "Number 2 of 6. One cell's values scatter about the glass's.", "atoms_in_the_cell": {"Ge": 25, "S": 75}, "structure": {"method": "A learned potential's quench, last relaxed in r²SCAN+rVV10 by our DFT code.", "cubic_cell_side_angstrom": 14.09, "positions_angstrom": {"Ge": [[6.9, 11.75, 12.09], [11.11, 3.06, 3.22], [7.18, 0.86, 13.64], [2.53, 13.84, 4.03], [5.43, 6.87, 1.68], [8.12, 2.31, 4.67], [1.95, 5.86, 2.18], [4.08, 2.27, 9.43], [13.82, 2.06, 3.77], [6.85, 6.96, 4.83], [7.33, 13.1, 4.98], [11.96, 10.42, 3.44], [1.95, 7.61, 8.2], [0.11, 6.64, 13.46], [4.49, 13.85, 7.18], [13.68, 8.41, 2.23], [6.25, 8.42, 12.94], [9.14, 9.23, 11.39], [11.81, 3.91, 10.52], [12.07, 7.09, 11.51], [1.36, 4.24, 9.64], [5.54, 1.15, 2.73], [9.99, 5.59, 5.06], [9.37, 1.82, 11.32], [4.65, 8.03, 6.41]], "S": [[6.53, 8.72, 1.04], [7.22, 2.15, 11.82], [9.07, 11.16, 2.81], [5.81, 12.26, 6.37], [8.54, 11.22, 4.78], [5.38, 10.13, 11.83], [10.67, 3.31, 12.33], [3.08, 11.67, 4.1], [9.23, 1.96, 2.77], [8.05, 7.4, 12.0], [3.89, 7.57, 9.36], [13.69, 13.55, 0.36], [4.54, 7.01, 12.74], [5.89, 2.5, 4.44], [11.38, 9.2, 11.49], [3.05, 0.85, 5.88], [9.35, 0.37, 14.08], [2.33, 11.77, 13.59], [12.77, 2.54, 1.84], [13.79, 0.94, 12.99], [12.03, 6.1, 13.53], [1.53, 5.11, 0.09], [3.06, 4.81, 10.98], [10.58, 5.2, 2.96], [8.82, 11.82, 9.4], [0.09, 10.35, 3.22], [0.49, 8.62, 0.24], [0.21, 7.22, 11.3], [0.71, 9.38, 8.9], [11.5, 10.37, 5.62], [2.96, 10.43, 0.96], [11.48, 2.39, 8.92], [4.12, 11.4, 2.33], [6.77, 13.41, 2.86], [4.24, 1.04, 11.33], [1.01, 10.8, 7.38], [0.3, 13.99, 3.84], [12.07, 2.42, 5.14], [0.73, 5.7, 8.09], [7.07, 12.7, 10.05], [8.96, 7.54, 5.24], [12.87, 8.89, 6.08], [11.06, 5.94, 9.92], [1.18, 3.6, 4.57], [2.41, 0.25, 11.57], [1.46, 12.53, 8.33], [9.43, 2.13, 9.12], [4.66, 4.4, 9.74], [5.64, 1.47, 8.04], [6.71, 5.66, 3.03], [2.46, 7.85, 6.03], [0.27, 11.83, 13.55], [5.74, 6.08, 6.56], [5.28, 5.54, 13.98], [11.84, 7.54, 7.21], [13.91, 3.69, 11.18], [8.5, 0.58, 6.03], [5.76, 8.91, 4.69], [11.87, 5.7, 6.29], [6.15, 2.29, 0.9], [4.77, 9.14, 8.34], [3.4, 0.77, 2.25], [1.62, 1.57, 13.04], [2.68, 4.01, 3.24], [3.46, 12.68, 8.83], [0.12, 6.51, 3.25], [11.45, 8.55, 2.34], [8.48, 9.8, 9.31], [5.92, 13.1, 13.56], [8.72, 3.98, 6.01], [10.87, 12.18, 2.6], [3.43, 7.5, 2.47], [8.77, 10.87, 12.88], [9.87, 13.9, 12.16], [2.0, 2.35, 8.62]]}}, "density": {"method": "The volume that VASP's r²SCAN+rVV10 gave after the learned potential's quench.", "known_error": "It was about 4% under the measured density in 32 chalcogenide glasses and films.", "g_per_cm3": 2.51}, "thermal_conductivity": {"method": "Calculated by the harmonic theory of Allen and Feldman, in r²SCAN+rVV10 without spin, by our plane-wave PAW DFT code. That relaxed the cell's atoms again at its volume, to 0.003 eV/Å, and found its force constants by perturbation theory, at 300 eV and Γ. They were interpolated to 4×4×4 wavevectors, with the long-ranged forces of the Born charges. A mode's diffusivity sums its couplings to the others by the heat flux, and we gave that sum's delta function a Gaussian's standard deviation of 0.63 meV, which is four spacings of the lower half of the modes. The modes have Bose–Einstein statistics, and the structure is frozen at every temperature. Anharmonicity, the long free paths of sound waves, any electrons' heat and a film's interfaces are left out.", "known_error": "It usually reads low, and it failed its check on changes. For about 35 chalcogenide glasses and films at room temperature, it gave a median of about 0.75 of the measured value, and 0.6 to 1.15 for eight in ten. Most bulk selenides read about 0.7, as did Ge₂Sb₂Te₅, the best-measured film, while one laboratory's films and two Te-rich glasses mostly read high. It followed the changes among bulk Ge–Ga–Se glasses, but among like tellurides it did worse than assuming none. Other temperatures are unchecked, and many such glasses soften or crystallise below 600 K.", "at_300_k_w_per_m_k": 0.194, "along_x_y_and_z_at_300_k_w_per_m_k": [0.235, 0.199, 0.148], "by_temperature_w_per_m_k": {"100 K": 0.156, "150 K": 0.174, "200 K": 0.184, "250 K": 0.19, "300 K": 0.194, "400 K": 0.198, "500 K": 0.2, "600 K": 0.201}}, "dielectric_response": {"method": "Perturbation theory in r²SCAN+rVV10 by our DFT code, on one shifted k-point, with the ions' part from the harmonic modes at Γ. One soft mode can dominate that part in a cell.", "known_error": "These weren't checked against measurements, and defect levels in a quenched cell's gap can inflate them. In 99 chalcogenide cells the electronic constant was a median 6% above that of a method in VASP, and the static one 9%.", "electronic_dielectric_constant": 4.37, "static_dielectric_constant": 5.71, "mean_born_charges_e": {"Ge": 2.51, "S": -0.84}}, "run_times": ["r²SCAN+rVV10 relaxation, perturbation theory with a field and Allen–Feldman sums in our DFT code (100 atoms): 526 s on 16 vCPUs (AMD EPYC)."]}